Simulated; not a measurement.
{"formula": "Nb3Si", "space_group": "Pm-3n", "property": "electric field gradients and quadrupole couplings", "method": {"name": "r²SCAN", "program": "dft", "known_error": "In our tests on 74 crystals, 83 quadrupole couplings of various elements lay typically 10% from the measured ones, and within 25% four times in five, though small ones can be far off."}, "notes": ["The gradients are for atoms at rest. Vzz is the tensor's principal value of largest size. A coupling is the size of eQVzz/h, for the isotope's tabulated quadrupole moment Q (Stone, IAEA, INDC(NDS)-0833, 2021).", "The remaining notes are on the crystal's structure and ground state.", "A real form can lie above another if it is made at high pressure or temperature. DFT can also misrank two forms, as r²SCAN puts rutile above anatase, and hcp Co above bcc."], "caution": "The crystal's structure or ground state is in some doubt; see the notes after the results.", "structure": {"cell": {"a": 5.098}, "sites": [["Nb", "6c", 0.25, 0, 0.5], ["Si", "2a", 0, 0, 0]], "relaxed_in": "r²SCAN", "starting_structure": "a calculated one from the Materials Project"}, "values": {"sites": {"Nb": {"Vzz_1e21_V_per_m2": 12.2, "asymmetry": 0.0, "Vzz_axis": "along ⟨100⟩ (towards a neighbouring Nb)", "isotope": "93Nb", "quadrupole_coupling_size_MHz": 94.2, "highest_NQR_line_MHz": 15.7}, "Si": {"Vzz_1e21_V_per_m2": 0.0}}}, "ground_state": {"method": "r²SCAN", "program": "dft", "energy_above_hull_meV_per_atom": 85, "magnetic_order": "none"}, "notes_on_the_results": {"notes": ["By Löwdin's projections, Nb's d orbitals hold 4.40 electrons, and dxy + dx²−y² − (dxz + dyz)/2 − dz² is −0.07, with z along the axis of Vzz. These counts move charge from anions to cations, so they compare only between sites with like neighbours, and to about 0.03 electron. A positive imbalance makes Vzz more positive, but uneven p orbitals, which aren't counted, often outweigh it.", "The remaining notes are on the crystal's structure and ground state.", "Another structure of this formula, a measured one (COD 2106741) in space group P4_2/n, lies 74 meV per atom below the crystal."]}, "run_times": {"this_property": ["r²SCAN single point with electric field gradients, 2 runs (8 atoms): 8 s (1,458 k-points) and 15 s (3,456 k-points) on 4 vCPUs (Intel Xeon).", "r²SCAN single point (8 atoms, 686 k-points): 5 s on 4 vCPUs (Intel Xeon).", "Together these used 1.9 vCPU-minutes."]}}